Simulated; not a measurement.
{"formula": "Li5MnBr8", "space_group": "Cmmm", "property": "relaxed structure and formation energy", "method": {"name": "r²SCAN+U (U = 1.7 eV on Mn)", "program": "dft", "known_error": "On oxides and halides with a U in our tests, it missed measured formation enthalpies by 0.03 eV per atom and volumes by 1% on average. Its competing phases and elements may have used any of our builds. Put on one zero, their energies agreed within 0.13 meV per atom in nine of ten, but about one magnetic run in fifty ended in another state."}, "notes": ["A learned potential took the relaxation's first steps, and DFT finished it. No distortion of lower symmetry was looked for, except any that an order of spins or orbitals brings, so the crystal may be unstable against one.", "The hull is built from a list of measured and predicted phases of these elements, in the same method. Most of those were relaxed by a learned potential and then loosely by DFT, which in a few left the potential's cell as it was.", "The energies of the metals with a U, and of O₂, F₂ and Cl₂, each have a shift that is fitted to measured formation enthalpies.", "A label such as Li1 counts that element's sites, in the structure's order.", "The formation energy is relative to bcc Li, Mn's fitted energy and solid Br₂.", "Our list of phases has no other structure of this formula, so none was compared.", "Its gap is called direct or indirect in the zone of the magnetic cell, which is twice as large as the crystal's primitive cell and folds its bands.", "In our tests on five chlorides and bromides, the gap in r²SCAN with a U was up to 1.5 eV too narrow.", "r²SCAN+U can choose the wrong magnetic order, or give one to a crystal that really has none."], "caution": "Some of these results are doubtful; see the notes after them.", "structure": {"cell": {"a": 7.633, "b": 11.31, "c": 7.593}, "sites": [["Li", "2a", 0, 0, 0], ["Li", "8m", 0.25, 0.25, 0.2442], ["Mn", "2d", 0, 0, 0.5], ["Br", "4i", 0, 0.2496, 0], ["Br", "4j", 0, 0.243, 0.5], ["Br", "8o", 0.2329, 0, 0.2661]], "relaxed_in": "r²SCAN+U (U = 1.7 eV on Mn)", "before_relaxation": {"source": "a guess, made by putting other elements into a structure that a learned potential had relaxed, and scaling its cell", "space_group": "Cmmm", "cell": {"a": 7.843, "b": 11.021, "c": 7.836}, "sites": [["Li", "2a", 0, 0, 0], ["Li", "8m", 0.25, 0.25, 0.2342], ["Mn", "2d", 0, 0, 0.5], ["Br", "4i", 0, 0.2508, 0], ["Br", "4j", 0, 0.2316, 0.5], ["Br", "8o", 0.2305, 0, 0.2701]]}}, "values": {"formation_energy_eV_per_atom": -1.492, "energy_above_hull_meV_per_atom": 25, "band_gap_eV": 0.42, "gap_is_direct": true, "least_direct_gap_eV": 0.42, "density_g_per_cm3": 3.69, "volume_Å3_per_atom": 23.41, "magnetic_order": "antiferromagnetic", "kind_of_order_is_decided_in_this_method": false, "net_moment_μB_per_formula_unit": 0.0, "dimensions_of_bonding": 3, "is_polar": false, "nearest_neighbours_Å": {"Mn–Br": 2.51, "Li–Br": 2.66}, "neighbours": {"Li1": "6 Br (4 at 2.69 and 2 at 2.82 Å) [LiBr₆ octahedron, angles 83 to 97°]", "Li2": "6 Br (2 at 2.66, 2 at 2.72 and 2 at 2.84 Å) [LiBr₆ octahedron, angles 84 to 94°]", "Mn": "6 Br (4 at 2.51 and 2 at 2.75 Å) [MnBr₆ octahedron]", "Br1": "5 Li (4 at 2.66 and 1 at 2.82 Å)", "Br2": "4 Li at 2.72 Å and 1 Mn at 2.75 Å", "Br3": "1 Mn at 2.51 Å and 3 Li (1 at 2.69 and 2 at 2.84 Å)"}, "shortest_distances_of_other_pairs_Å": {"Li–Li": 3.71, "Li–Mn": 3.8}, "lowest_mixture_of_other_formulas": [{"formula": "LiBr", "space_group": "P6_3mc", "share_of_atoms": 0.714, "formation_energy_eV_per_atom": -1.743, "structure_is_from": "the Materials Project"}, {"formula": "MnBr2", "space_group": "R-3m", "share_of_atoms": 0.214, "formation_energy_eV_per_atom": -1.272, "structure_is_from": "the Materials Project"}, {"formula": "Br2", "share_of_atoms": 0.071}], "energy_above_that_mixture_meV_per_atom": 25}, "notes_on_the_results": {"notes": ["The lowest orders that were compared lie within 1 meV per magnetic atom of each other, so in this method the crystal would order only below about 10 K, if at all, unless other pairs of spins couple more strongly.", "Through its 6 Br, Li1 shares edges with 8 Li and 2 Mn. Through its 6 Br, Li2 shares edges with 6 Li and 2 Mn, and corners with 6 Li (Li–Br–Li 171 to 180°). Through its 6 Br, Mn shares edges with 10 Li.", "The LiBr in the mixture lies 7 meV per atom below its usual form, which is in space group Fm-3m (COD 9008664).", "The magnetic order is undecided, since the lowest states are too close to rank with confidence.", "The gap depends on the order: in r²SCAN+U and on the same k-points, another state, with a net moment of 4.0 μB per formula unit, has a gap that is 0.13 eV narrower.", "Occupations of the d shells' natural orbitals, out of 1 for each spin, with U = 1.7 eV on Mn: Mn, majority 1.00 × 4, 0.73 and minority 0.22, 0.15, 0.05, 0.04 × 2.", "The electrons with a U may settle in several states, and this is the lowest that a search found in this cell."]}, "run_times": {"relaxation_and_ground_state": ["The learned potential PET-OMat, first guess at the structure, which DFT may not use (14 atoms): 13 s on 4 vCPUs (AMD EPYC).", "r²SCAN+U single point, 7 runs (spin-polarised): from 16 s (14 atoms, 36 k-points) to 26 s (28 atoms, 12 k-points, light settings) on 4 vCPUs (Intel Xeon), summing to 2.5 min.", "r²SCAN+U single point, 8 runs (spin-polarised): from 17 s (28 atoms, 32 k-points, light settings) to 37 s (28 atoms, 90 k-points) on 16 vCPUs (Intel Xeon), summing to 2.8 min.", "r²SCAN+U search for the lowest filling of the orbitals, 2 runs (spin-polarised, light settings): 20 s (14 atoms, 8 k-points) and 25 s (28 atoms, 4 k-points) on 4 vCPUs (Intel Xeon).", "r²SCAN+U relaxation (14 atoms, 60 k-points, spin-polarised, 6 steps): 18 s on 16 vCPUs (Intel Xeon).", "r²SCAN+U single point with band energies, 3 runs (28 atoms, 90 k-points, spin-polarised): from 42 s (bands at 10 k-points) to 2.0 min (bands at 95 k-points) on 16 vCPUs (Intel Xeon), summing to 3.8 min.", "Together these used 2.1 vCPU-hours."]}}